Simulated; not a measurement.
{"formula": "AgNpCl6", "space_group": "C2/m", "property": "magnetic ordering temperature, exchange couplings and magnons", "method": {"name": "r²SCAN+rVV10 fit to collinear orders' energies, with a classical Monte Carlo", "program": "The DFT code and UppASD 6.0.2", "known_error": "Our tests had too few crystals with such spins to give its error."}, "notes": ["The couplings are from the energies of collinear orders, with the relaxed crystal held. 16 runs were made, in cells of up to 32 atoms. The k-meshes have 24 to 50 points. The order's distortion, which is averaged out of the structure, is left out of these runs too. It lowers the calculated order, so the model can understate that order's stability and its ordering temperature.", "The Curie–Weiss temperature is much rougher than an ordering temperature, and can have the wrong sign where couplings compete.", "With the same couplings, quantum spins S would have mean-field and Curie–Weiss temperatures (S + 1)/S times as large as these classical ones.", "The remaining notes are on the crystal's structure and ground state.", "A partly filled 5f shell has several states in r²SCAN, and a calculation can end in one that is up to 0.1 eV per atom above the lowest, with another gap and another ranking of the magnetic orders.", "The ground state's moments on neptunium are the spins alone, without the orbital moments that spin–orbit coupling brings. The real moments on neptunium, and their order, may be quite different, or they may vanish.", "r²SCAN puts the filled 5f levels of neptunium too high and the empty ones too low, so the real gap may be much wider than r²SCAN's, as it was by 1.5 to 2 eV in our tests of three dioxides.", "r²SCAN+rVV10 can choose the wrong magnetic order, or give one to a crystal that really has none."], "caution": "Some of these results are doubtful; see the notes after them.", "structure": {"cell": {"a": 6.456, "b": 11.005, "c": 6.388, "beta": 110.15}, "sites": [["Ag", "2a", 0, 0, 0], ["Np", "2d", 0, 0.5, 0.5], ["Cl", "4i", 0.2577, 0, 0.7334], ["Cl", "8j", 0.2352, 0.3333, 0.7452]], "relaxed_in": "r²SCAN+rVV10", "starting_structure": "a calculated one from the Alexandria database"}, "values": {"curie_temperature_K": null}, "ground_state": {"method": "r²SCAN+rVV10", "program": "dft", "energy_above_hull_meV_per_atom": 17, "magnetic_order": "ferrimagnetic"}, "notes_on_the_results": {"notes": ["The fit is too poor for any of the figures below to be given as a value. Such a misfit comes from couplings of more than two spins, from orbitals that are filled differently in different orders, or from longer couplings than could be fitted.", "They are fitted to E = −Σ J e·e over pairs of unit vectors, so a positive J favours parallel spins. There are 5 couplings, out to 8.2 Å, which take in those of longer bonds. Of the couplings, 4 are too small to tell from none, and taken as none. The fit misses the energies by 21 meV per spin, where those energies span 49 meV per spin. The spins are Np 2.0 μB, by the orders' net moments. Spin–orbit coupling is left out, and the functional describes the f moments of Np badly, so what follows may be far from the truth.", "The chief couplings in meV, each with the first atom's number of such neighbours and how their spins lie: Np–Np −9.5 (2 at 6.46 Å, opposed).", "All of one atom's couplings add up to: Np +18.9 meV. In such a sum each counts as positive where it favours this order. In the model, parallel spins lie 19 meV per spin above this order, with the structure held.", "In the model this order is stable against every small turn, so no spiral, canting or other order lies lower.", "In a classical Monte Carlo (UppASD) it orders at 2.4 K, against 73 K in mean field. Its couplings of over a twentieth of the strongest join the spins only into chains. The Monte Carlo's figure then rests on what little holds the order together, and on the shape of the sample that was simulated, so it isn't given as a value. Whether and where the real crystal orders would also depend on quantum fluctuations and on the anisotropy, which is left out. The Curie–Weiss temperature is −73 K for these classical spins.", "Magnons, by UppASD's linear spin-wave theory without anisotropy: their band is 19 meV wide, and long waves travel at 19 km/s in the fastest direction. The long waves' speed in the slowest direction couldn't be settled.", "The remaining notes are on the crystal's structure and ground state.", "Another structure of this formula, one from OQMD in space group R-3, lies 11 meV per atom below the crystal.", "Its opposed Np moments are equal, as in an antiferromagnet, and it counts as ferrimagnetic only because the cell that was calculated lacks the symmetry that relates their sites in the structure that is given.", "In its magnetic order, a distortion shifts atoms by up to 0.02 Å, which is averaged out in the structure that is given."]}, "run_times": {"this_property": ["r²SCAN+rVV10 single point, 16 runs (spin-polarised): from 38 s (16 atoms, 48 k-points) to 2.4 min (32 atoms, 30 k-points) on 16 vCPUs, summing to 20 min.", "UppASD, classical Heisenberg Monte Carlo temperature scan with the model's ground state and spin waves (2 spins and 2 couplings per cell, supercells of some thousands of spins): 20 s on 16 vCPUs (Intel Xeon).", "Together these used 5.4 vCPU-hours."]}}